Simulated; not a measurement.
{"title": "SiH₃Cl(g) → SiH₂Cl* + H*, at the two atoms of one dimer (bare Ge and bare Sn) on Ge(001)-2×1", "sort": "dissociative adsorption", "process": "epitaxy on Ge from the vapour, or its doping, pretreatment or contamination", "equation": "SiH₃Cl(g) → SiH₂Cl* + H*", "surface": "Ge(001)-2×1: rows of dimers, eight to a cell. It is clean. The site is the two atoms of one dimer (Ge and Sn), which are bare. In the equation, * marks a group on the surface.", "molecules": ["chlorosilane"], "series": [{"series": "dissociative adsorption, as the site's atoms change (reaction: SiH₃Cl(g) → SiH₂Cl* + H*; crystal: Ge; face: (001)-2×1; cover of the other sites: none; site: the two atoms of one dimer)", "what_changes": "the site's atoms", "here": "at the two atoms of one dimer (bare Ge and bare Sn)"}, {"series": "dissociative adsorption, as the reaction changes (crystal: Ge; face: (001)-2×1; cover of the other sites: none; at the two atoms of one dimer (bare Ge and bare Sn))", "what_changes": "the reaction", "here": "SiH₃Cl(g) → SiH₂Cl* + H*"}, {"series": "dissociative adsorption, as the cover of the other sites changes (reaction: SiH₃Cl(g) → SiH₂Cl* + H*; crystal: Ge; face: (001)-2×1; at the two atoms of one dimer (bare Ge and bare Sn))", "what_changes": "the cover of the other sites", "here": "none"}, {"series": "dissociative adsorption, as the site changes (reaction: SiH₃Cl(g) → SiH₂Cl* + H*; crystal: Ge; face: (001)-2×1; cover of the other sites: none; site's atoms: Ge and Sn)", "what_changes": "the site", "here": "at the two atoms of one dimer (bare Ge and bare Sn)"}], "method": {"slab": "The slab has 7 atomic layers, and was built at the bulk's r²SCAN+rVV10 lattice constants. Its lowest two layers are held, as is the underside's ending of H. The top's reconstruction and cover were chosen, and weren't tested against others. For this record DFT relaxed all but the 64 held atoms of the slab's 144 (SnGe₁₁₁H₃₂), in a periodic cell of 16.00 by 16.00 Å at 90° (2.56 nm²) that is 27.5 Å high.", "dft": "Plane-wave PAW DFT in our DFT code, with a cutoff of 510 eV (around which the plane waves fade out), the single k-point (0.25, 0.25), Gaussian smearing of 0.02 eV and a dipole correction. Each gas is one molecule in a box, at the same cutoff. Structures were converged on r²SCAN+rVV10's own forces, to 0.03 eV/Å unless a doubt says otherwise, by our optimiser, in which a learned potential only chooses the next point. Each energy is then a single point with a search for lower electronic states, magnetic ones included. The values in HSE06-D3(BJ), rev-vdW-DF2 and RPBE are such single points on r²SCAN+rVV10's structures, and not those methods' own minima or saddles. RPBE has no dispersion term, so can put a state that dispersion binds, as it does a large adsorbed molecule, far too high.", "search": "Paths were searched with the potential PET-MAD (PET-MAD-S 1.6, learned from r²SCAN without spin), with D3(BJ) added. From 2 choices of reacting atoms it relaxed 253 poses with the bonds half made, tried to climb from 41 of them to saddles, and drove the bonds from 52 other starts, and found 55 paths, repeats included. The choices were of these sorts: SiH₂Cl goes to the Ge atom and H to the Sn atom; SiH₂Cl goes to the Sn atom and H to the Ge atom. Some of those tries were on this slab with its other bare atoms of group IV capped by H, since the potential can let them catch the fragments. A saddle from there was only a first guess on the bare slab. 2 of the lowest paths were then tried in DFT. The record gives one that runs downhill from the gas if there is one, and otherwise the lowest, preferring those without side reactions. Each saddle has a negative curvature in DFT, and was followed down on both sides. A lower path, or another reaction altogether, may exist. Any barrier between the gas and the path's start wasn't searched for in DFT.", "zero_point_terms": "They are harmonic, from the vibrations of 11 atoms at and around the reacting bonds, with all the others held. Each is for r²SCAN+rVV10's own states, and needn't suit a method whose value is between others.", "warnings": "The optimiser's points go through the program's interface for dynamics, which can warn of a trajectory's energy whenever the search jumps to an unrelated structure. A real change of electronic state at a given structure shows against its single point, and is then listed as a doubt."}, "known_errors": ["This sort of step missed our check against measurements. Against 3 measured activation energies of hydrides' and HCl's sticking on Si(001) and Ge(001), with zero-point terms added and the lowest of our mechanisms for each, r²SCAN+rVV10 was off by 0.33 eV on average (98% of their mean size), and too low in each. On the same structures the error was 0.26 eV (77%) in HSE06-D3(BJ), 0.21 eV (62%) in rev-vdW-DF2, 0.19 eV (57%) in RPBE. An apparent activation energy of sticking is only a rough measure of the saddle's energy from the gas.", "In 94 random steps of this kind, a second search with two to four times the tries found a path more than 0.1 eV lower, or one with no barrier, in 6, where barriers averaged 1.0 eV. Six slower ones hadn't ended, and neither search can find a mechanism that wasn't among its routes.", "On our structures, mostly of non-metals, VASP's single points repeated 133 of r²SCAN+rVV10's barriers to 0.008 eV on average (1% of their mean size), and 159 reaction energies to 0.012 eV (1%). A finer k-mesh moved such values by under 0.01 eV on average (under 1%), and by 0.17 eV at most.", "Energies are electronic ones, extrapolated to no smearing, with no zero-point, thermal or entropy terms and no spin–orbit coupling. They hold for this slab and coverage, and the slab's size wasn't varied for this case."], "doubts": ["Some of these results are doubtful; see the notes after them."], "reacting_bonds": {"site_and_mechanism": "SiH₂Cl goes to the Ge atom and H to the Sn atom", "bonds_to_form": ["Si145–Ge11", "H147–Sn12"], "bonds_to_break": ["Si145–H147"]}, "outcome": "One saddle was found on the path.", "values": [{"quantity": "barrier"}, {"quantity": "saddle's energy from the gas"}, {"quantity": "reverse barrier"}, {"quantity": "largest rise"}, {"quantity": "adsorption energy", "definition": "The energy of the adsorbed complex less that of the reactants apart. It's negative where the gas binds, before it reacts. Only places near the reacting sites were searched.", "eV": {"r²SCAN+rVV10": -0.41, "HSE06-D3(BJ)": -0.51, "rev-vdW-DF2": -0.35, "RPBE": 0.12}, "agreement": "The slab's 3 methods with dispersion agree on the sign, and span 0.16 eV, or 39% of r²SCAN+rVV10's value. RPBE, without dispersion, has the opposite sign to r²SCAN+rVV10.", "zero_point_term_to_add_eV": {"r²SCAN+rVV10": 0.02}}, {"quantity": "reaction energy", "definition": "The energy of the path's end less that of the reactants apart. It's negative where the step releases energy. The product is the minimum in which this path ends, and may not be the lowest.", "eV": {"r²SCAN+rVV10": -1.22, "HSE06-D3(BJ)": -1.33, "rev-vdW-DF2": -0.86, "RPBE": -0.41}, "agreement": "The slab's 3 methods with dispersion agree on the sign, and span 0.47 eV, or 39% of r²SCAN+rVV10's value. RPBE, without dispersion, has the same sign as r²SCAN+rVV10.", "zero_point_term_to_add_eV": {"r²SCAN+rVV10": -0.01}}, {"quantity": "reaction energy to the lowest product found", "definition": "The same equation's energy, to the lowest product of a separate search over sites and conformers, which a learned potential proposed and DFT relaxed. No path to that product was calculated. This case's series take this value. Its route or site, before it relaxed: SiH₂Cl goes to the Sn atom and H to the Ge atom. In it Ge11 is bonded to H147, Ge23, Ge27 and Sn12; Sn12 is bonded to Si145, Ge24, Ge28 and Ge11; Si145 is bonded to H148, H149, Cl146 and Sn12; H147 is bonded to Ge11.", "eV": {"r²SCAN+rVV10": -1.28, "HSE06-D3(BJ)": -1.38, "rev-vdW-DF2": -0.92, "RPBE": -0.47}, "agreement": "The slab's 3 methods with dispersion agree on the sign, and span 0.46 eV, or 36% of r²SCAN+rVV10's value. RPBE, without dispersion, has the same sign as r²SCAN+rVV10."}], "states": {"about": "All of these are r²SCAN+rVV10's, unless a key names another method. An atom's number is its place in the cell, and a bonded neighbour is any atom within about 1.3 times the sum of the covalent radii, which at a saddle can be a mere contact. Energies count from the surface before the step, with any arriving gas far away. An imaginary wavenumber is from DFT's curvature along a direction that the optimiser's model gave, so its size is a lower limit. Stiff vibrations are the harmonic ones above 1300 cm⁻¹, of the atoms around the reacting bonds alone. Bader's charges are left out where their basins were doubtful, and on a slab with covalent bonds between like atoms, where their signs can mislead. Löwdin's are on another scale, and are too positive by the electrons that their orbitals miss, as their mean shows. A slab's gap and edges are those of the whole thin slab at its k-points, surface states and underside included, so they aren't the material's own. Those points omit Γ, so they can overstate even the slab's gap, and serve only to compare states. Where a molecule has no bound empty level, its LUMO is a state of its box. The dipole is the whole cell's, and is positive where its positive end is on top.", "in_order": [{"state": "the surface before the step", "is": "a minimum", "bonded_neighbours_Å": {"Ge11": "Ge27 2.43, Ge23 2.43, Sn12 2.74", "Sn12": "Ge24 2.72, Ge28 2.72, Ge11 2.74"}, "loewdin_charges_e": {"Ge11": 0.14, "Sn12": 0.09, "mean of all atoms": 0.03}, "gap_eV": {"r²SCAN+rVV10": 0.74, "HSE06-D3(BJ)": 1.09}, "band_edges_from_the_vacuum_eV": {"r²SCAN+rVV10": {"highest_filled": -5.12, "lowest_empty": -4.38}, "HSE06-D3(BJ)": {"highest_filled": -5.21, "lowest_empty": -4.12}}, "dipole_e_Å": -0.07}, {"state": "the arriving gas", "is": "a molecule of SiH₃Cl", "lengths_Å": {"Si145–H147": 1.48}, "stiff_vibrations_per_cm": [2246, 2255, 2256], "bonded_neighbours_Å": {"Si145": "H148 1.48, H147 1.48, H149 1.48, Cl146 2.05", "H147": "Si145 1.48"}, "loewdin_charges_e": {"Si145": 0.8, "H147": -0.08, "mean of all atoms": 0.06}, "homo_lumo_gap_eV": {"r²SCAN+rVV10": 7.31, "HSE06-D3(BJ)": 7.88}}, {"state": "the adsorbed complex", "is": "a minimum off the path, the lowest that was found with the gas whole, which may lie at another site", "energy_eV": -0.41, "lengths_Å": {"Si145–H147": 1.48, "Cl146–Ge11": 2.78, "Si145–Ge11": 3.96}, "stiff_vibrations_per_cm": [2253, 2272, 2285], "bonded_neighbours_Å": {"Ge11": "Ge23 2.45, Ge27 2.45, Sn12 2.77, Cl146 2.78", "Si145": "H148 1.47, H149 1.47, H147 1.48, Cl146 2.09", "Cl146": "Si145 2.09, Ge11 2.78", "H147": "Si145 1.48"}, "loewdin_charges_e": {"Ge11": 0.14, "Si145": 0.78, "Cl146": -0.16, "H147": -0.06, "mean of all atoms": 0.03}, "gap_eV": {"r²SCAN+rVV10": 0.74, "HSE06-D3(BJ)": 1.09}, "dipole_e_Å": 0.32, "other_bonds_since_the_reactants": "Ge11–Cl146 formed"}, {"state": "the path's start", "is": "a minimum", "energy_eV": 0.0, "lengths_Å": {"Si145–Ge11": 3.92, "H147–Sn12": 2.37, "Si145–H147": 1.51}}, {"state": "the saddle", "is": "a saddle", "energy_eV": 0.58, "lengths_Å": {"Si145–Ge11": 2.68, "H147–Sn12": 1.94, "Si145–H147": 1.7}, "angles_deg": {"H147–Si145–Ge11": 80, "Si145–H147–Sn12": 127}, "imaginary_wavenumber_per_cm": 132, "stiff_vibrations_per_cm": [1308, 2187, 2229], "bonded_neighbours_Å": {"Ge11": "Ge23 2.47, Ge27 2.47, Sn12 2.64, Si145 2.68", "Sn12": "H147 1.94, Ge24 2.62, Ge28 2.62, Ge11 2.64", "Si145": "H149 1.48, H148 1.48, H147 1.70, Cl146 2.13, Ge11 2.68", "H147": "Si145 1.70, Sn12 1.94"}, "loewdin_charges_e": {"Ge11": -0.17, "Sn12": 0.44, "Si145": 0.69, "H147": -0.11, "mean of all atoms": 0.03}, "gap_eV": {"r²SCAN+rVV10": 0.72, "HSE06-D3(BJ)": 1.06}, "dipole_e_Å": -0.53}, {"state": "the path's end", "is": "a minimum", "energy_eV": -1.22, "lengths_Å": {"Si145–Ge11": 2.37, "H147–Sn12": 1.72, "Si145–H147": 4.26}, "stiff_vibrations_per_cm": [1861, 2204, 2219], "bonded_neighbours_Å": {"Ge11": "Si145 2.37, Ge23 2.46, Ge27 2.46, Sn12 2.67", "Sn12": "H147 1.72, Ge28 2.63, Ge24 2.63, Ge11 2.67", "Si145": "H149 1.48, H148 1.48, Cl146 2.07, Ge11 2.37", "H147": "Sn12 1.72"}, "loewdin_charges_e": {"Ge11": -0.12, "Sn12": 0.37, "Si145": 0.65, "H147": -0.07, "mean of all atoms": 0.03}, "gap_eV": {"r²SCAN+rVV10": 0.74, "HSE06-D3(BJ)": 1.1}, "dipole_e_Å": -0.2}]}, "structures": {"about": "Positions in Å of the reacting groups and the atoms that hold them, with the vacuum along +z. The slab is periodic in its plane, so two bonded atoms may be printed a cell apart. The minima and saddles are r²SCAN+rVV10's.", "the path's start": "Ge11 8.17 8.00 15.76; Sn12 10.78 8.00 15.15; Ge23 8.09 6.01 14.18; Ge24 11.94 5.91 14.07; Ge27 8.09 9.99 14.18; Ge28 11.94 10.09 14.07; Si145 10.89 8.12 18.58; Cl146 12.23 8.18 20.14; H147 11.72 8.01 17.33; H148 10.04 6.93 18.69; H149 10.13 9.39 18.53", "the saddle": "Ge11 8.39 8.00 15.49; Sn12 11.02 8.00 15.26; Ge23 8.06 5.95 14.15; Ge24 11.96 5.87 14.05; Ge27 8.06 10.05 14.16; Ge28 11.96 10.13 14.06; Si145 9.28 8.03 18.02; Cl146 10.57 7.62 19.67; H147 10.75 7.88 17.18; H148 8.19 7.11 18.43; H149 9.01 9.47 18.14", "the path's end": "Ge11 8.50 8.00 15.34; Sn12 11.16 8.00 15.54; Ge23 8.10 5.90 14.12; Ge24 11.92 5.96 14.07; Ge27 8.09 10.10 14.12; Ge28 11.92 10.04 14.06; Si145 7.62 7.94 17.54; Cl146 8.82 6.74 18.72; H147 11.86 8.02 17.11; H148 6.26 7.35 17.56; H149 7.59 9.29 18.16"}, "notes_on_the_results": {"doubts": ["The path's start lies 0.41 eV above the adsorbed complex. No path up to it was converged, so a higher saddle may lie there. Or a much easier way may start from that complex."]}, "run_times": ["relaxations with the learned potential PET-MAD and D3(BJ) (144 atoms): 32 s on 8 vCPUs (AMD EPYC).", "r²SCAN+rVV10 relaxation in our DFT code, with the learned potential PET-MAD choosing the steps, 9 runs (144 to 149 atoms): 85 to 358 s each on 16 vCPUs (AMD EPYC, Intel Xeon).", "r²SCAN+rVV10 single point in our DFT code, with a search for lower electronic states, 15 runs (144 to 149 atoms): 162 to 589 s each on 16 vCPUs (AMD EPYC, AMD EPYC 9755, Intel Xeon).", "search for the step's paths with the learned potential PET-MAD and D3(BJ), 2 runs (149 to 163 atoms): 6,814 to 7,562 s each on 16 vCPUs (AMD EPYC).", "r²SCAN+rVV10 relaxation of a molecule in our DFT code, with the learned potential PET-MAD choosing the steps (5 atoms): 15 s on 8 vCPUs (AMD EPYC).", "r²SCAN+rVV10 single point of a molecule in our DFT code, with a search for lower electronic states (5 atoms): 17 s on 8 vCPUs (AMD EPYC).", "r²SCAN+rVV10 search for saddles and their ends in our DFT code, with the learned potential PET-MAD choosing the steps, 2 runs (149 atoms): 1,910 to 6,796 s each on 16 vCPUs (AMD EPYC, Intel Xeon).", "search for the lowest product with the learned potential PET-MAD and D3(BJ) (149 atoms): 263 s on 16 vCPUs (Intel Xeon).", "rev-vdW-DF2 single point in our DFT code, with a search for lower electronic states, 2 runs (144 to 149 atoms): 146 to 169 s each on 16 vCPUs (AMD EPYC).", "RPBE single point in our DFT code, with a search for lower electronic states, 2 runs (144 to 149 atoms): 154 to 357 s each on 16 vCPUs (AMD EPYC).", "HSE06-D3(BJ) single point in our DFT code, with a search for lower electronic states (149 atoms): 42 s on one H100.", "rev-vdW-DF2 single point of a molecule in our DFT code, with a search for lower electronic states (5 atoms): 19 s on 8 vCPUs (AMD EPYC).", "RPBE single point of a molecule in our DFT code, with a search for lower electronic states (5 atoms): 10 s on 8 vCPUs (AMD EPYC).", "HSE06-D3(BJ) single point of a molecule in our DFT code, with a search for lower electronic states (5 atoms): 18 s on 8 vCPUs (AMD EPYC).", "HSE06-D3(BJ) single point in our DFT code, with a search for lower electronic states (144 atoms): 35 s on one H200.", "rev-vdW-DF2 single points on 3 structures in our DFT code, with a search for lower electronic states, 2 runs (149 atoms): 1,240 to 1,579 s each on 16 vCPUs (Intel Xeon).", "RPBE single points on 3 structures in our DFT code, with a search for lower electronic states, 2 runs (149 atoms): 1,036 to 1,476 s each on 16 vCPUs (Intel Xeon).", "HSE06-D3(BJ) single points on 3 structures in our DFT code, with a search for lower electronic states, 2 runs (149 atoms): 121 to 123 s each on one H100.", "r²SCAN+rVV10 force constants by finite differences in our DFT code, 6 runs (144 to 149 atoms): 894 to 4,886 s each on 16 vCPUs (AMD EPYC, Intel Xeon).", "r²SCAN+rVV10 force constants by finite differences in our DFT code (5 atoms): 81 s on 8 vCPUs (AMD EPYC)."]}